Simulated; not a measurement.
{"material": "amorphous SiO₂/largely crystalline HfO₂ with an oxide layer of 75% Sc and 25% In", "family": "dipole layers between amorphous silica and largely crystalline hafnia", "design": {"dopant": "Sc", "codopant": "In", "share": 25}, "added_cations_1e14_per_cm2": {"In": 1.81, "Sc": 5.44}, "method": "Learned potentials made this structure. NEP89 quenched the two films, and PET-MAD relaxed them, and then, with every mass set to 25 u, melted the middle of the stack at 5000 K, held it at 3200 K for 4.5 ps, cooled it to 1400 K in 9 ps and then to 100 K, and relaxed it. r²SCAN at 500 eV (PAW, Γ point, dipole correction) then relaxed it for up to 12 steps, towards 0.12 eV/Å. Atoms tagged 0 stayed where the potentials put them, and those tagged 2 moved as one body. The undoped stacks' and crystalline oxides' values were calculated beforehand in the DFT code, with the same PAW files. A threshold shift is the vacuum step of a blank, which is the same stack with a layer of HfO₂, less this stack's.", "check_against_measurements": "This method missed its check: for six elements, differences between mean shifts were 0.32 V off, where 0.25 was allowed and predicting no change gives 0.44. That supports a large change's direction, and not its size. The other quantities are unchecked. No measured shift was compared for In. Measured with Sc alone, in other stacks: −0.05 V for a whole film of its oxide, with fixed charge taken out (Adachi et al., ECS Transactions 11(4), 157, 2007).", "limits": "There is no silicon channel, gate metal or fixed charge, and the layer was put at the interface by hand. The potentials have no explicit long-range electrostatics. PET-MAD's energies favour large dipoles more than r²SCAN's do, so it probably exaggerates differences between layers. The slab's free faces can set its gap. The melt's height is fixed by an assumed volume for each oxide, which the added thickness mostly repeats.", "note": "This is one small glass. Its step scatters from glass to glass by 0.6 to 1.2 V, depending on the layer, so only the mean of many is a prediction. A state's shares are as the DFT code divides it among the atoms, and another division would give other shares.", "zero_of_the_shifts": "The blank only adds HfO₂ to HfO₂, which should shift nothing, yet its vacuum step lies 0.26 ± 0.05 V from that of the stack with no layer, for an unknown cause. So the zero of these shifts is unsure by about that much, and those from the blank were mostly more negative than the measured ones. This layer's mean shift is negative from the blank and positive from the stack with no layer, so the calculation doesn't show which way it moves a threshold.", "threshold_shift_of_all_cells_V": {"mean": -0.006, "standard_error": 0.071, "cells": 124, "mean_from_the_stack_with_no_layer": 0.261}, "r2SCAN": {"vacuum_step_hafnia_less_silica_eV": -0.841, "slab_gap_eV": 4.297, "highest_filled_state_shares": {"O": 0.95, "Si": 0.0, "Hf": 0.04, "Sc": 0.0, "In": 0.0}, "lowest_empty_state_shares": {"O": 0.47, "Si": 0.01, "Hf": 0.27, "Sc": 0.05, "In": 0.19}, "threshold_shift_V": -0.744, "largest_force_left_eV_per_angstrom": 0.076, "dopants": {"In": {"effective_coordination_number": 6.08, "oxygen_bond_angstrom": 2.174, "share_of_its_oxygens_on_Si": 0.15, "share_of_its_oxygens_on_Hf": 0.85}, "Sc": {"effective_coordination_number": 4.45, "oxygen_bond_angstrom": 2.041, "share_of_its_oxygens_on_Si": 0.62, "share_of_its_oxygens_on_Hf": 0.38}}, "Si_O_Si_bridges": 41, "oxygens_on_one_Si": 13, "O_O_bonds": 0}, "structure_from_the_learned_potentials": {"cell_angstrom": [10.5, 10.5, 29.0], "elements": "O O Si O O O O Si O O O Si O O O Si O Si Si O O O O O O O Si O Si Si O O O Si O O Si O Si O Si O O O O Si O O Si O Si O O O O Si O O Si O O Si Si O O Si Si O Si Si O O O Hf O Hf O Hf Hf Hf Hf Hf O O O O O Hf O O O O O O O Hf O Hf O Hf O Hf O O Hf O Hf O Hf O O O Hf O O O O Hf O O O O O Hf O Hf Hf O O O Hf O Hf O O O O Hf O Hf O O O O Sc Sc O O O O O Sc O O Sc O O In O O Sc Sc In O", "tags": "01110110011110011111010011011001010100000110011000001100011110110000110111122212122222121112121122212221112212111122212212121121121111112222212111111111111111111111", "positions_angstrom": [[8.967, 6.445, 8.363], [9.204, 9.238, 13.218], [0.164, 2.633, 14.088], [4.974, 6.849, 9.837], [9.405, 0.626, 8.25], [6.2, 7.204, 14.762], [9.387, 4.784, 10.506], [9.169, 3.607, 6.494], [5.308, 5.463, 5.536], [4.842, 1.656, 14.361], [5.606, 9.199, 10.619], [6.022, 7.644, 10.75], [7.177, 2.158, 13.319], [7.286, 8.563, 8.127], [1.901, 3.538, 7.776], [10.007, 10.435, 12.475], [7.254, 0.454, 9.695], [2.056, 4.381, 9.121], [8.842, 0.063, 9.661], [2.763, 9.84, 10.074], [4.008, 9.13, 7.616], [3.632, 4.732, 9.345], [6.119, 5.39, 7.968], [0.86, 5.498, 9.037], [2.122, 1.376, 11.789], [5.461, 1.066, 11.658], [3.455, 10.267, 8.612], [10.274, 1.141, 13.541], [2.317, 10.261, 11.603], [6.698, 5.622, 6.416], [3.082, 10.198, 5.454], [9.396, 0.588, 11.093], [2.336, 0.606, 7.788], [5.74, 0.284, 10.261], [7.866, 4.524, 6.069], [1.914, 4.63, 18.015], [9.377, 0.523, 6.623], [7.292, 7.122, 6.061], [1.704, 3.716, 6.174], [3.676, 7.601, 5.321], [1.979, 0.696, 6.193], [0.854, 9.648, 11.968], [3.046, 3.75, 12.549], [3.804, 6.419, 7.5], [4.608, 0.813, 9.134], [5.24, 6.568, 13.604], [5.257, 4.978, 14.044], [8.884, 2.026, 6.17], [8.414, 7.812, 9.038], [9.402, 3.874, 8.08], [4.685, 5.792, 8.692], [0.396, 0.261, 6.045], [1.613, 3.397, 10.295], [1.642, 2.731, 14.694], [2.661, 4.949, 5.611], [9.754, 5.168, 8.984], [0.123, 4.007, 5.812], [0.34, 3.475, 12.517], [5.953, 1.14, 13.219], [3.28, 9.679, 12.785], [7.552, 7.347, 10.337], [7.172, 8.71, 6.493], [9.839, 4.946, 12.056], [5.93, 7.033, 12.229], [8.358, 9.813, 6.124], [4.127, 9.036, 6.0], [3.829, 6.07, 5.918], [2.122, 2.226, 5.617], [3.157, 8.732, 14.143], [1.89, 2.978, 11.801], [5.762, 9.239, 5.827], [9.363, 8.993, 9.56], [7.366, 4.558, 16.17], [7.339, 3.285, 18.238], [3.879, 1.8, 19.709], [3.837, 9.464, 22.145], [0.335, 5.583, 23.625], [2.084, 1.628, 23.248], [3.767, 8.408, 17.937], [7.332, 4.22, 22.155], [5.647, 6.042, 19.589], [2.085, 6.88, 23.253], [9.075, 5.631, 21.673], [7.337, 8.028, 23.679], [9.073, 0.38, 21.662], [0.335, 8.026, 23.675], [3.844, 9.749, 20.006], [0.334, 4.217, 22.15], [5.576, 2.114, 17.727], [2.153, 9.698, 18.014], [7.249, 9.758, 19.86], [5.588, 8.35, 21.864], [9.304, 4.621, 17.995], [2.084, 5.63, 21.669], [0.291, 7.0, 19.87], [2.259, 5.771, 16.36], [7.332, 2.775, 23.677], [7.334, 9.466, 22.145], [9.081, 3.104, 21.861], [9.093, 5.937, 19.571], [9.084, 8.35, 21.861], [0.334, 9.465, 22.146], [7.329, 0.333, 23.619], [0.364, 4.451, 20.041], [7.452, 8.582, 18.149], [0.382, 9.808, 20.058], [9.08, 1.63, 23.247], [5.583, 3.104, 21.863], [2.132, 0.561, 19.531], [5.586, 5.632, 21.671], [9.086, 2.139, 18.001], [9.176, 9.808, 18.08], [0.333, 3.151, 18.451], [6.324, 10.197, 13.881], [3.836, 0.33, 23.618], [2.086, 3.101, 21.858], [0.335, 2.774, 23.67], [9.068, 0.667, 19.542], [5.582, 0.381, 21.659], [3.835, 8.025, 23.675], [7.392, 4.485, 19.916], [2.085, 8.351, 21.861], [5.838, 7.302, 17.894], [5.586, 6.879, 23.258], [7.167, 9.413, 16.272], [3.821, 3.273, 18.263], [5.582, 1.626, 23.248], [0.331, 1.75, 19.843], [3.731, 4.495, 19.956], [0.326, 0.333, 23.618], [5.513, 0.624, 19.492], [7.41, 7.066, 19.81], [2.023, 5.937, 19.622], [1.825, 7.153, 17.829], [8.935, 7.263, 14.981], [2.077, 2.112, 18.012], [7.331, 5.584, 23.635], [9.083, 6.881, 23.257], [3.831, 2.773, 23.677], [3.835, 4.217, 22.152], [2.082, 0.378, 21.665], [3.675, 4.2, 16.207], [3.834, 5.583, 23.627], [3.808, 7.052, 19.509], [0.064, 7.519, 13.835], [7.592, 3.805, 14.204], [0.579, 5.861, 15.384], [8.513, 4.896, 12.933], [9.016, 7.187, 17.783], [5.244, 9.904, 17.86], [3.845, 6.947, 16.439], [9.217, 5.722, 16.178], [1.646, 8.414, 14.579], [7.253, 1.788, 19.659], [7.607, 8.674, 14.485], [0.238, 6.218, 12.358], [9.497, 3.34, 14.929], [0.316, 8.546, 18.34], [3.951, 9.419, 15.412], [3.773, 7.255, 13.697], [5.475, 0.047, 15.837], [3.594, 3.262, 14.359], [5.591, 5.74, 16.254], [5.553, 4.639, 18.135]]}, "structure_after_r2SCAN": {"cell_angstrom": [10.5, 10.5, 29.0], "elements": "O O Si O O O O Si O O O Si O O O Si O Si Si O O O O O O O Si O Si Si O O O Si O O Si O Si O Si O O O O Si O O Si O Si O O O O Si O O Si O O Si Si O O Si Si O Si Si O O O Hf O Hf O Hf Hf Hf Hf Hf O O O O O Hf O O O O O O O Hf O Hf O Hf O Hf O O Hf O Hf O Hf O O O Hf O O O O Hf O O O O O Hf O Hf Hf O O O Hf O Hf O O O O Hf O Hf O O O O Sc Sc O O O O O Sc O O Sc O O In O O Sc Sc In O", "tags": "01110110011110011111010011011001010100000110011000001100011110110000110111122212122222121112121122212221112212111122212212121121121111112222212111111111111111111111", "positions_angstrom": [[8.967, 6.445, 8.363], [9.152, 9.184, 13.077], [0.16, 2.543, 14.024], [4.974, 6.85, 9.836], [9.405, 0.626, 8.25], [6.166, 7.116, 14.705], [9.353, 4.735, 10.484], [9.169, 3.607, 6.494], [5.308, 5.463, 5.536], [4.926, 1.67, 14.279], [5.613, 9.207, 10.593], [6.033, 7.658, 10.72], [7.287, 2.001, 13.193], [7.286, 8.563, 8.127], [1.901, 3.538, 7.776], [10.002, 10.384, 12.413], [7.26, 0.452, 9.681], [2.051, 4.377, 9.12], [8.844, 0.064, 9.648], [2.775, 9.802, 10.058], [4.008, 9.13, 7.616], [3.626, 4.734, 9.343], [6.119, 5.39, 7.968], [0.86, 5.498, 9.037], [2.111, 1.33, 11.75], [5.424, 1.094, 11.594], [3.455, 10.267, 8.612], [10.298, 1.04, 13.513], [2.308, 10.215, 11.578], [6.698, 5.622, 6.416], [3.082, 10.198, 5.454], [9.43, 0.605, 11.055], [2.336, 0.606, 7.788], [5.744, 0.286, 10.228], [7.866, 4.524, 6.069], [1.865, 4.622, 17.81], [9.377, 0.523, 6.623], [7.292, 7.122, 6.061], [1.704, 3.716, 6.174], [3.676, 7.601, 5.321], [1.979, 0.696, 6.193], [0.85, 9.585, 11.922], [3.018, 3.734, 12.442], [3.804, 6.419, 7.5], [4.608, 0.813, 9.134], [5.244, 6.511, 13.506], [5.239, 4.91, 13.864], [8.884, 2.026, 6.17], [8.414, 7.812, 9.038], [9.402, 3.874, 8.08], [4.685, 5.792, 8.692], [0.396, 0.261, 6.045], [1.575, 3.351, 10.244], [1.652, 2.665, 14.583], [2.661, 4.949, 5.611], [9.754, 5.168, 8.984], [0.123, 4.007, 5.812], [0.309, 3.397, 12.462], [5.98, 1.089, 13.124], [3.262, 9.649, 12.771], [7.561, 7.344, 10.326], [7.172, 8.71, 6.493], [9.84, 4.874, 12.022], [6.004, 7.079, 12.211], [8.358, 9.813, 6.124], [4.127, 9.036, 6.0], [3.829, 6.07, 5.918], [2.122, 2.226, 5.617], [3.154, 8.643, 14.083], [1.857, 2.928, 11.743], [5.762, 9.239, 5.827], [9.363, 8.993, 9.558], [7.298, 4.443, 16.012], [7.275, 3.273, 18.055], [3.82, 1.825, 19.514], [3.766, 9.503, 21.934], [0.264, 5.622, 23.414], [2.013, 1.666, 23.037], [3.709, 8.394, 17.609], [7.261, 4.259, 21.944], [5.567, 6.064, 19.387], [2.014, 6.918, 23.042], [9.004, 5.669, 21.462], [7.266, 8.067, 23.469], [9.002, 0.418, 21.451], [0.264, 8.064, 23.464], [3.775, 9.8, 19.818], [0.264, 4.256, 21.939], [5.514, 2.076, 17.508], [2.105, 9.688, 17.809], [7.186, 9.778, 19.668], [5.517, 8.388, 21.653], [9.243, 4.618, 17.8], [2.013, 5.668, 21.458], [0.226, 7.024, 19.641], [2.158, 5.745, 16.144], [7.261, 2.814, 23.466], [7.263, 9.505, 21.934], [9.01, 3.142, 21.65], [9.023, 5.954, 19.364], [9.013, 8.388, 21.65], [0.263, 9.504, 21.935], [7.258, 0.372, 23.408], [0.297, 4.478, 19.831], [7.369, 8.574, 17.975], [0.315, 9.825, 19.836], [9.009, 1.668, 23.036], [5.512, 3.142, 21.652], [2.07, 0.56, 19.324], [5.515, 5.671, 21.46], [9.018, 2.132, 17.812], [9.096, 9.798, 17.887], [0.264, 3.154, 18.263], [6.23, 10.111, 13.735], [3.765, 0.369, 23.407], [2.015, 3.139, 21.647], [0.264, 2.812, 23.459], [9.0, 0.676, 19.337], [5.511, 0.419, 21.448], [3.764, 8.063, 23.464], [7.334, 4.512, 19.71], [2.014, 8.389, 21.65], [5.783, 7.27, 17.67], [5.515, 6.918, 23.047], [7.133, 9.405, 16.081], [3.742, 3.267, 18.088], [5.512, 1.665, 23.037], [0.258, 1.767, 19.651], [3.649, 4.522, 19.757], [0.256, 0.371, 23.407], [5.444, 0.627, 19.302], [7.332, 7.092, 19.62], [1.958, 5.964, 19.407], [1.723, 7.145, 17.562], [8.899, 7.25, 14.823], [2.004, 2.104, 17.826], [7.26, 5.622, 23.424], [9.012, 6.919, 23.046], [3.76, 2.811, 23.466], [3.764, 4.255, 21.941], [2.011, 0.416, 21.454], [3.626, 4.179, 16.019], [3.764, 5.621, 23.416], [3.729, 7.068, 19.241], [0.033, 7.462, 13.709], [7.59, 3.665, 14.101], [0.47, 5.773, 15.176], [8.532, 4.856, 12.932], [8.917, 7.171, 17.578], [5.225, 9.858, 17.696], [3.783, 6.853, 16.237], [9.124, 5.677, 15.989], [1.654, 8.271, 14.523], [7.18, 1.801, 19.474], [7.541, 8.605, 14.315], [0.268, 6.136, 12.264], [9.48, 3.229, 14.858], [0.25, 8.558, 18.113], [3.926, 9.322, 15.379], [3.779, 7.205, 13.555], [5.478, 0.039, 15.732], [3.601, 3.214, 14.224], [5.515, 5.632, 16.104], [5.48, 4.604, 17.978]]}, "run_times": ["melt and quench of 2 cells with the learned potential PET-MAD, 64 runs (164 atoms): 2,433 to 5,319 s each on 4 vCPUs (AMD EPYC, Intel Xeon).", "r²SCAN relaxation, 126 runs (164 atoms): 102 to 1,076 s each on 16 vCPUs (AMD EPYC, Intel Xeon).", "HSE06 single point, 4 runs (164 atoms): 652 to 1,494 s each on 16 vCPUs (AMD EPYC, Intel Xeon)."]}